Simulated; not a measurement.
{"formula": "Sc2Rh4GeSi", "space_group": "Amm2", "property": "Bader charges", "method": {"name": "r²SCAN, with Bader's analysis of the density", "program": "our DFT code", "known_error": "In our tests on over 100 crystals, our DFT code's and VASP's mean charges of an element differed by 0.01 e in the median, and by about 0.3 e at most, in perchlorates, where our DFT code's match a calculation with all the electrons."}, "notes": ["A Bader charge is not an oxidation state: in a salt it's usually smaller, and in an alloy it also counts how the atoms share the space.", "Our own script averages the atoms' charges, and gives any maximum of the density on a bond between two like atoms of a non-metal or metalloid to those atoms.", "Electrons between the atoms, as in an electride, count as an atom's unless the density has a maximum there."], "values": {"mean_charges_e": {"Sc": 1.61, "Rh": -0.96, "Ge": 0.07, "Si": 0.53}, "mean_basin_volumes_Å3": {"Sc": 10.0, "Rh": 18.9, "Ge": 14.2, "Si": 11.8}}, "structure": {"cell": {"a": 7.277, "b": 3.089, "c": 10.817}, "sites": [["Sc", "2a", 0, 0, 0], ["Sc", "2b", 0.5, 0, 0.0546], ["Rh", "4c", 0.212, 0, 0.6602], ["Rh", "4c", 0.2988, 0, 0.3897], ["Ge", "2a", 0, 0, 0.2737], ["Si", "2b", 0.5, 0, 0.7818]], "relaxed_in": "r²SCAN", "starting_structure": "a calculated one from the Open Quantum Materials Database"}, "ground_state": {"method": "r²SCAN", "program": "our DFT code", "energy_above_hull_meV_per_atom": 71, "magnetic_order": "none"}, "run_times": {"this_property": ["Our DFT code, r²SCAN single point with Bader charges (8 atoms, 864 k-points): 66 s on 4 vCPUs (AMD EPYC)."]}}